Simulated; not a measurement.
{"formula": "BaSr3Mg", "space_group": "C2/m", "property": "magnetic ground state among collinear orders", "method": {"name": "r²SCAN", "program": "dft", "known_error": "On metals with no moment on V to Ni or in an f shell in our tests, it told rightly whether a magnet has a net moment or is an antiferromagnet in 4 of 7, gave moments to 7 of 18 that have no magnetic order, and made weak magnets' moments several times too large. Its competing phases and elements may have used any of our builds. Put on one zero, their energies agreed within 0.13 meV per atom in nine of ten, but about one magnetic run in fifty ended in another state."}, "notes": ["The moments are spins alone, and a site's is that within a sphere whose radius is about 0.4 of its atom's shortest bond.", "The polarisation is averaged over about 0.1 eV."], "caution": "Some of these results are doubtful; see the notes after them.", "values": {"magnetic_order": "ferromagnetic", "kind_of_order_is_decided_in_this_method": false, "net_moment_μB_per_formula_unit": 0.13, "magnetisation_T": 0.006, "site_moments_μB": {"Ba": -0.07}, "spin_polarisation_at_fermi_level_percent": 16, "list_of_orders": [{"order": "parallel spins", "energy_meV_per_magnetic_atom": 0}, {"order": "no moments", "energy_meV_per_magnetic_atom": 109}]}, "structure": {"cell": {"a": 22.7, "b": 4.282, "c": 10.816, "beta": 104.93}, "sites": [["Ba", "4i", 0.0987, 0, 0.0434], ["Sr", "4i", 0.2998, 0, 0.1958], ["Sr", "4i", 0.318, 0, 0.6114], ["Sr", "4i", 0.5032, 0, 0.6901], ["Mg", "4i", 0.0998, 0, 0.5557]], "relaxed_in": "r²SCAN", "starting_structure": "a calculated one from the Alexandria database"}, "ground_state": {"method": "r²SCAN", "program": "dft", "energy_above_hull_meV_per_atom": 40}, "notes_on_the_results": {"notes": ["By their coarse meshes of k-points, the list's energies can be several meV off.", "The magnetic order is undecided, since no order with opposed spins was tried. The values are for parallel spins. DFT often gives a metal weak moments that the real one lacks, so this one's may not be real.", "This is the lowest state found from two collinear starts. The list's distances and energies, per Ba, are from rougher runs with fewer k-points, on the structure relaxed from parallel spins. With the two compared states relaxed and with the full k-points, the best other state lies 107 meV per Ba higher."]}}